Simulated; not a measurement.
{"formula": "CaCuSF", "space_group": "P4/nmm", "property": "Seebeck coefficient against doping and temperature", "of": {"carriers": "electrons"}, "method": {"name": "Boltzmann equation at a constant relaxation time, on HSE06's bands with spin–orbit coupling, as our own script fitted them to its levels and r²SCAN's", "program": "The DFT code and BoltzTraP2 26.3.1", "known_error": "In our only tests with gaps over 1 eV in r²SCAN, on three oxides and TiCoSb, whose gaps reach 2.2 eV, it fell short of all 14 measured coefficients, typically by a third. Our checks add no k-points between the lines that a note describes, so a value can occasionally be off by several times what they show, above all where many bands cross near an edge, as in a supercell."}, "notes": ["Each mass is that of one parabolic band with as many electrons and the same conductivity or Seebeck coefficient.", "The values without an axis are for grains of all orientations side by side.", "While one sign of carrier conducts, the coefficient depends on how the relaxation time changes with energy, and not on its length. The second set of values has scattering in proportion to the density of states, which in doped crystals missed measurements by more, nearly always falling short, and sometimes had the wrong sign.", "The highest power factor is sought among the dopings of 10¹⁷ to 10²¹ per cm³ that give the coefficient the carriers' own sign, and leave the Fermi level within 0.5 eV of the gap.", "Doping only moves the Fermi level in the static crystal's bands, which is crude at 10²¹ per cm³. Phonon drag and polarons are left out, and whether the crystal can be so doped or so heated isn't calculated.", "The remaining notes are on the crystal's structure and ground state.", "r²SCAN puts Cu's and Ag's filled d levels too high, so such a compound's gap is typically 0.6 to 1.1 eV too narrow, and can close."], "caution": "Some of these results are doubtful; see the notes after them.", "structure": {"origin_choice": 2, "cell": {"a": 3.784, "c": 8.382}, "sites": [["Ca", "2c", 0.25, 0.25, 0.3402], ["Cu", "2a", 0.75, 0.25, 0], ["S", "2c", 0.25, 0.25, 0.8247], ["F", "2b", 0.75, 0.25, 0.5]], "relaxed_in": "r²SCAN", "starting_structure": "a calculated one, made by putting other elements into a structure from the Materials Project or the Crystallography Open Database and relaxing it with the learned potential PET-OMat"}, "values": {"net_doping_per_cm3": [1e+18, 1e+19, 1e+20, 1e+21], "seebeck_coefficient_microvolt_per_K": {"300 K": [-365, -178, -54, null], "600 K": [-457, -263, -101, null], "900 K": [-513, -317, -141, null]}, "seebeck_coefficient_with_scattering_by_density_of_states_microvolt_per_K": {"300 K": [-318, -136, -27, null], "600 K": [-404, -212, -57, null], "900 K": [-454, -259, -85, null]}, "seebeck_coefficient_by_axis_microvolt_per_K": {"a": {"300 K": [-365, -179, -54, null], "600 K": [-458, -264, -103, null], "900 K": [-515, -320, -145, null]}, "c": {"300 K": [-364, -177, -51, null], "600 K": [-454, -260, -95, null], "900 K": [-503, -307, -126, null]}}, "conductivity_over_relaxation_time_1e18_per_ohm_m_s": {"300 K": [0.075, 0.74, 6.5, null], "600 K": [0.07, 0.69, 6.2, null], "900 K": [0.065, 0.64, 5.9, null]}, "conductivity_over_relaxation_time_by_axis_1e18_per_ohm_m_s": {"a": {"300 K": [0.085, 0.84, 7.5, null], "600 K": [0.08, 0.79, 7.2, null], "900 K": [0.075, 0.74, 6.9, null]}, "c": {"300 K": [0.055, 0.54, 4.6, null], "600 K": [0.05, 0.5, 4.3, null], "900 K": [0.045, 0.45, 3.9, null]}}, "fermi_level_above_the_conduction_band_bottom_eV": {"300 K": [-0.04, 0.03, 0.19, null], "600 K": [-0.15, -0.02, 0.18, null], "900 K": [-0.27, -0.08, 0.15, null]}, "conductivity_mass_in_electron_masses": {"300 K": [0.38, 0.38, 0.43, null], "600 K": [0.4, 0.41, 0.45, null], "900 K": [0.43, 0.44, 0.48, null]}, "seebeck_mass_in_electron_masses": {"300 K": [0.37, 0.37, 0.39, null], "600 K": [0.38, 0.38, 0.39, null], "900 K": [0.39, 0.39, 0.4, null]}, "highest_power_factor_over_relaxation_time_1e10_W_per_m_K2_s": {"300 K": 2.5, "600 K": 6.7, "900 K": 12}, "doping_at_that_power_factor_per_cm3": {"300 K": 2e+19, "600 K": 5e+19, "900 K": 1e+20}, "seebeck_coefficient_at_that_power_factor_microvolt_per_K": {"300 K": -133, "600 K": -138, "900 K": -143}, "gap_of_these_bands_eV": 2.88}, "ground_state": {"method": "r²SCAN", "program": "dft", "energy_above_hull_meV_per_atom": 3, "magnetic_order": "none"}, "notes_on_the_results": {"notes": ["The bands are r²SCAN's, corrected by a fit to HSE06's own levels at 55 k-points. Near the edges the fit misses a point that is left out of it by about 4 meV, on average.", "The bands have a gap of 2.88 eV, against a gap of 2.07 eV in r²SCAN with spin–orbit coupling.", "Within 0.3 eV of their bottom, the conduction bands have minima at Γ (one valley).", "The sums count the calculated bands' states within 1.2 eV of the band edges, with BoltzTraP2's limit on the Fermi function's argument (fd._FD_XMAX) set to 60. For the second set, our script finds the mean squared velocity at each energy in bins of 0.005 meV, on up to eight randomly shifted k-meshes.", "BoltzTraP2 interpolated the bands from 349 k-points that symmetry leaves distinct, and misses further points near the edges by about 1 meV. The crystal's lattice planes lie up to 8.4 Å apart, so each k-point near a band edge was put on a line of 12 across the zone, at right angles to those planes. As a check, the sums were repeated with lines of half as many, and with a Fourier series that is smoother from one line to the next, each time with other random shifts. That changes the given tables of Seebeck coefficients and conductivities by 1% or less, with a coefficient's size taken as at least 86 μV/K and at most 500.", "A null Seebeck coefficient at one doping is where the Fermi level would lie over 0.5 eV beyond the gap, which wasn't calculated."]}, "run_times": {"this_property": ["r²SCAN+SOC single point with band energies, 4 runs (8 atoms, 72 k-points): from 9 s (bands at 40 k-points) to 16 s (bands at 56 k-points) on 16 vCPUs (AMD EPYC), summing to 46 s.", "r²SCAN+SOC single point with band energies, 2 runs (8 atoms, 72 k-points): 29 s (bands at 9 k-points) and 32 s (bands at 10 k-points) on 4 vCPUs (Intel Xeon).", "Gaussian-process model of a hybrid's correction to the bands, 3 runs: 1 to 2 s each on 4 vCPUs, summing to 4 s.", "HSE06+SOC single point with band energies, 2 runs (8 atoms, 36 k-points, light settings): 28 s (bands at 20 k-points) and 39 s (bands at 25 k-points) on 16 vCPUs (AMD EPYC).", "r²SCAN+SOC single point with band energies (8 atoms, 72 k-points, bands at 160 k-points): 20 s on 16 vCPUs (Intel Xeon).", "BoltzTraP2, band interpolation and Boltzmann transport, 3 runs (8 atoms, 7 bands): from 18 s (349 irreducible k-points) to 24 s (277 irreducible k-points) on 4 vCPUs (AMD EPYC), summing to 64 s.", "BoltzTraP2, band interpolation and search for valleys (8 atoms, 7 bands, 195 irreducible k-points): 4 s on 4 vCPUs (AMD EPYC).", "Together these used 44 vCPU-minutes."]}}